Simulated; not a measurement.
{"material": "amorphous As₁₉Si₁₈Se₄₅Te₁₈", "nominal_atomic_percent": {"As": 19.0, "Se": 45.0, "Si": 18.0, "Te": 18.0}, "how_its_cells_were_made": "A learned potential (a NEP) cooled 6 melts of about 100 atoms (starting temperature 1200 K) at 0.7 K/ps, under 0.3 GPa, and another, PET-MAD, annealed them. VASP, in r²SCAN+rVV10 without spin, then relaxed each glass's atoms and volume at 0 K. The melts were cooled under a load, which was chosen to bring six trial glasses near their measured densities. So fast a quench leaves more disorder than a real glass has, and the composition may really crystallise or unmix.", "cell": "Number 3 of 6. One cell's values scatter about the glass's.", "atoms_in_the_cell": {"As": 18, "Se": 44, "Si": 18, "Te": 18}, "structure": {"method": "A learned potential's quench, last relaxed in r²SCAN+rVV10 by our DFT code.", "cubic_cell_side_angstrom": 14.475, "positions_angstrom": {"As": [[10.87, 3.44, 7.1], [9.64, 8.66, 14.42], [9.16, 9.9, 2.04], [3.47, 1.36, 3.45], [8.89, 14.19, 11.62], [10.33, 6.82, 9.85], [10.68, 3.33, 9.58], [6.99, 3.03, 7.88], [2.75, 3.55, 9.44], [12.09, 13.88, 3.06], [4.02, 9.18, 6.25], [6.1, 4.4, 0.03], [3.15, 12.68, 0.44], [0.22, 3.16, 6.66], [6.6, 13.84, 1.53], [12.2, 5.23, 10.13], [6.75, 9.99, 1.56], [6.06, 8.39, 3.39]], "Se": [[12.63, 1.96, 6.34], [2.92, 1.84, 1.14], [2.25, 5.4, 10.92], [8.86, 6.22, 11.76], [12.33, 5.51, 4.12], [13.71, 8.33, 2.34], [8.17, 13.23, 3.31], [4.29, 10.94, 13.56], [10.55, 3.29, 12.8], [0.68, 13.98, 8.02], [12.08, 1.42, 10.02], [12.27, 2.91, 1.5], [8.2, 12.31, 6.82], [11.54, 8.68, 10.86], [0.93, 12.07, 12.48], [3.22, 11.36, 6.99], [6.03, 5.1, 2.35], [5.83, 3.87, 11.16], [13.49, 11.44, 9.44], [3.6, 13.04, 10.31], [0.42, 3.07, 9.09], [5.51, 7.28, 10.54], [0.89, 5.02, 1.55], [12.92, 9.96, 13.98], [9.55, 11.47, 9.96], [3.48, 4.99, 7.62], [1.48, 8.32, 13.72], [2.87, 3.63, 4.18], [6.46, 1.66, 2.31], [6.18, 10.42, 9.32], [1.52, 11.27, 1.59], [5.97, 10.05, 5.13], [3.52, 1.25, 7.01], [5.48, 0.79, 13.28], [2.87, 9.58, 10.37], [9.69, 5.65, 1.04], [11.0, 9.6, 7.15], [6.2, 3.35, 5.62], [7.91, 5.25, 8.26], [12.61, 6.18, 13.77], [6.97, 14.15, 10.05], [11.44, 13.49, 7.22], [9.33, 3.66, 3.83], [4.17, 5.74, 13.92]], "Si": [[1.3, 0.99, 6.37], [3.98, 3.34, 6.13], [5.12, 2.2, 0.53], [13.5, 12.54, 7.39], [13.84, 7.94, 0.09], [2.97, 11.38, 11.76], [12.17, 1.87, 12.27], [14.24, 6.27, 3.11], [13.62, 4.31, 0.25], [10.19, 11.66, 7.76], [11.01, 4.48, 2.53], [12.5, 9.44, 8.92], [4.4, 5.6, 11.64], [7.6, 12.2, 9.04], [8.25, 5.42, 2.8], [0.68, 10.46, 14.08], [7.1, 5.65, 10.4], [4.02, 11.14, 9.11]], "Te": [[11.7, 11.39, 3.86], [13.51, 13.79, 0.8], [8.13, 1.78, 13.05], [9.88, 0.04, 1.86], [11.94, 13.93, 13.04], [14.47, 2.79, 12.92], [1.2, 0.07, 4.03], [12.67, 6.08, 7.67], [2.51, 8.9, 4.11], [9.87, 11.39, 14.39], [4.52, 12.66, 2.66], [8.33, 7.42, 4.32], [9.04, 1.55, 7.12], [7.66, 12.23, 12.94], [7.1, 8.31, 13.99], [1.33, 6.57, 5.06], [14.08, 11.32, 5.23], [14.47, 8.03, 8.35]]}}, "density": {"method": "The volume that VASP's r²SCAN+rVV10 gave after the learned potential's quench.", "known_error": "It was about 4% under the measured density in 32 chalcogenide glasses and films.", "g_per_cm3": 4.18}, "thermal_conductivity": {"method": "Calculated by the harmonic theory of Allen and Feldman, in r²SCAN+rVV10 without spin, by our plane-wave PAW DFT code. That relaxed the cell's atoms again at its volume, to 0.003 eV/Å, and found its force constants by perturbation theory, at 300 eV and Γ. They were interpolated to 4×4×4 wavevectors, with the long-ranged forces of the Born charges. A mode's diffusivity sums its couplings to the others by the heat flux, and we gave that sum's delta function a Gaussian's standard deviation of 0.42 meV, which is four spacings of the lower half of the modes. The modes have Bose–Einstein statistics, and the structure is frozen at every temperature. Anharmonicity, the long free paths of sound waves, any electrons' heat and a film's interfaces are left out.", "known_error": "It usually reads low, and it failed its check on changes. For about 35 chalcogenide glasses and films at room temperature, it gave a median of about 0.75 of the measured value, and 0.6 to 1.15 for eight in ten. Most bulk selenides read about 0.7, as did Ge₂Sb₂Te₅, the best-measured film, while one laboratory's films and two Te-rich glasses mostly read high. It followed the changes among bulk Ge–Ga–Se glasses, but among like tellurides it did worse than assuming none. Other temperatures are unchecked, and many such glasses soften or crystallise below 600 K.", "at_300_k_w_per_m_k": 0.14, "along_x_y_and_z_at_300_k_w_per_m_k": [0.167, 0.129, 0.125], "by_temperature_w_per_m_k": {"100 K": 0.124, "150 K": 0.132, "200 K": 0.136, "250 K": 0.139, "300 K": 0.14, "400 K": 0.142, "500 K": 0.143, "600 K": 0.143}}, "dielectric_response": {"method": "Perturbation theory in r²SCAN+rVV10 by our DFT code, on one shifted k-point, with the ions' part from the harmonic modes at Γ. One soft mode can dominate that part in a cell.", "known_error": "These weren't checked against measurements, and defect levels in a quenched cell's gap can inflate them. In 99 chalcogenide cells the electronic constant was a median 6% above that of a method in VASP, and the static one 9%.", "electronic_dielectric_constant": 7.17, "static_dielectric_constant": 9.79, "mean_born_charges_e": {"As": 1.24, "Se": -1.32, "Si": 2.34, "Te": -0.36}}, "run_times": ["r²SCAN+rVV10 relaxation, perturbation theory with a field and Allen–Feldman sums in our DFT code (98 atoms): 1,055 s on 16 vCPUs (AMD EPYC)."]}